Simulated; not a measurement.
{"formula": "GaAlSe3", "space_group": "Cmc2_1", "property": "band gap under pressure", "method": {"name": "r²SCAN+rVV10, from cells of slightly less and more volume with the shape and atoms relaxed, at 0 K", "program": "dft", "known_error": "In our tests of r²SCAN on nine mostly stiff crystals without moments, the gap's dE/d ln V was on average 1.0 eV from the measured one and its dE/dP 7 meV per GPa, though a soft crystal's error per GPa can be many times that."}, "notes": ["Its molecules, chains or layers are only weakly bound to one another, so the modulus, and any slope per GPa, is rough.", "The remaining notes are on the crystal's structure and ground state.", "The gap in r²SCAN+rVV10 is typically 20 to 30% too narrow, by our tests."], "caution": "Some of these results are doubtful; see the notes after them.", "values": {"gap_slope_with_pressure_meV_per_GPa": null, "gap_slope_with_log_volume_eV": null, "least_direct_gap_slope_with_log_volume_eV": 3.46, "hydrostatic_bulk_modulus_GPa": 31.9}, "structure": {"cell": {"a": 3.782, "b": 19.548, "c": 6.189}, "sites": [["Ga", "4a", 0, 0.1206, 0], ["Al", "4a", 0, 0.3308, 0.0625], ["Se", "4a", 0, 0.1083, 0.3783], ["Se", "4a", 0, 0.2276, 0.7962], ["Se", "4a", 0, 0.4335, 0.3305]], "relaxed_in": "r²SCAN+rVV10", "starting_structure": "a calculated one from the Alexandria database"}, "ground_state": {"method": "r²SCAN+rVV10", "program": "dft", "energy_above_hull_meV_per_atom": 15, "band_gap_eV": 2.16, "magnetic_order": "none"}, "notes_on_the_results": {"notes": ["With 2% less and more volume (steps of 0.02 in ln V), and the shape and atoms relaxed, the pressure changes by +0.73 and −0.55 GPa, which is a bulk modulus of 31.9 GPa. Each 1% of volume changes a by 0.13%, b by 0.72% and c by 0.16%.", "The r²SCAN+rVV10 gap changes by −79 meV when squeezed and by +70 meV when stretched. Those make no single slope. The squeezed side alone gives a dE/d ln V of 3.97 eV and the stretched side 3.52, and neither counts as a result.", "The least direct gap changes by −72 meV when squeezed and by +67 meV when stretched, so its dE/d ln V is 3.46 eV and its dE/dP is −108.2 meV per GPa."]}, "run_times": {"this_property": ["r²SCAN+rVV10 relaxation in a fixed cell, 8 runs (10 atoms, 200 k-points): from 11 s (3 steps) to 25 s (6 steps) on 16 vCPUs (AMD EPYC), summing to 2.6 min.", "r²SCAN+rVV10 single point with band energies, 3 runs (10 atoms, 40 k-points, bands at 65 k-points): 7 to 10 s each on 16 vCPUs, summing to 26 s.", "Together these used 48 vCPU-minutes."]}}